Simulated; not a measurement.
{"formula": "NH4Cl", "space_group": "P-43m", "property": "the elastic constants, and the bulk, shear and Young's moduli", "method": {"name": "small strains, starting from the crystal as relaxed in LDA", "program": "our DFT code", "run_in": "LDA", "as_run": ["Our DFT code strained the relaxed crystal, in LDA."], "in_general": "The cell is strained slightly along each independent direction, its atoms are relaxed, and the elastic constants are read from the stresses, in the ground state's own method and magnetic order. The moduli are Hill's means for a dense polycrystal at 0 K. They say how a perfect crystal gives at first, and nothing of when it yields or breaks. Our DFT code, VASP or ABINIT gives the forces and stresses, and our own scripts fit the constants to them. Outside our DFT code they also relax the atoms, and they correct VASP's stress for its cutoff.", "caveats": ["The moduli of chains, molecules or separate atoms can depend strongly on how dispersion forces are treated. In our tests on seven such crystals, rVV10 multiplied r²SCAN's bulk modulus by 1.0 to 2.1, most in a noble gas and least in those with hydrogen bonds.", "At room temperature it is cubic, with its NH₄ ions in two orientations at random. This is the cubic form that it takes when cold, in which they all have the same."]}, "notes": ["Our DFT code strained the relaxed crystal, in LDA.", "The moduli of chains, molecules or separate atoms can depend strongly on how dispersion forces are treated. In our tests on seven such crystals, rVV10 multiplied r²SCAN's bulk modulus by 1.0 to 2.1, most in a noble gas and least in those with hydrogen bonds."], "structure": {"cell": {"a": 3.705}, "sites": [["N", "1a", 0, 0, 0], ["H", "4e", 0.1637, 0.1637, 0.1637], ["Cl", "1b", 0.5, 0.5, 0.5]], "relaxed_in": "LDA", "starting_structure": "a calculated one from the Materials Project"}, "values": {"bulk_modulus_in_GPa": 36, "shear_modulus_in_GPa": 18, "Young's_modulus_in_GPa": 46}, "notes_on_the_results": {"notes": ["Elastic constants in GPa (atoms relaxed under strains of about 1%): C₁₁ = 55.8, C₁₂ = 25.6, C₄₄ = 19.7.", "A polycrystal, by Hill's mean: bulk modulus 35.7 GPa, shear modulus 17.7 GPa, Young's modulus 45.7 GPa, Poisson's ratio 0.29."]}, "run_times": {"this_calculation": ["Our DFT code, LDA relaxation in a fixed cell for the elastic constants, 2 runs (6 atoms, 500 k-points, 5 steps): 6 to 8 s each on 4 vCPUs."]}}